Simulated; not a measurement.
{"formula": "Rb3Sc(AsO4)2", "space_group": "P-3m1", "property": "relaxed structure and formation energy", "method": {"name": "r²SCAN", "program": "dft", "known_error": "On oxides and halides in our tests, it missed measured formation enthalpies by 0.07 eV per atom and volumes by 1% on average. Its competing phases and elements may have used any of our builds. Put on one zero, their energies agreed within 0.13 meV per atom in nine of ten, but about one magnetic run in fifty ended in another state."}, "notes": ["A learned potential took the relaxation's first steps, and DFT finished it. No distortion of lower symmetry was looked for, except any that an order of spins or orbitals brings, so the crystal may be unstable against one.", "The hull is built from a list of measured and predicted phases of these elements, in the same method. Most of those were relaxed by a learned potential and then loosely by DFT, which in a few left the potential's cell as it was.", "In our tests the cohesive energies of 22 transition metals missed by 0.4 eV per atom on average, and a compound carries its elements' errors in proportion.", "A label such as Rb1 counts that element's sites, in the structure's order.", "The formation energy is relative to bcc Rb, hcp Sc (ferromagnetic in r²SCAN, unlike the real metal; the moments lower that metal by about 40 meV per Sc atom), black As (not its usual form) and O₂ molecules.", "Our list of phases has no other structure of this formula, so none was compared.", "The gap in r²SCAN is typically 20 to 30% too narrow, by our tests."], "values": {"formation_energy_eV_per_atom": -2.17, "energy_above_hull_meV_per_atom": 0, "cohesive_energy_eV_per_atom": 4.65, "band_gap_eV": 4.59, "gap_is_direct": false, "least_direct_gap_eV": 4.76, "density_g_per_cm3": 4.21, "volume_Å3_per_atom": 16.33, "magnetic_order": "none", "dimensions_of_bonding": 3, "is_polar": false, "nearest_neighbours_Å": {"As–O": 1.65, "Sc–O": 2.1, "Rb–O": 2.7}, "neighbours": {"Rb1": "12 O (6 at 3.27 and 6 at 3.36 Å)", "Rb2": "7 O (1 at 2.70 and 6 at 2.94 Å) [3 more O at 3.44 Å]", "Sc": "6 O at 2.10 Å [ScO₆ octahedron]", "As": "4 O (1 at 1.65 and 3 at 1.70 Å) [AsO₄ tetrahedron]", "O1": "1 As at 1.65 Å and 4 Rb (1 at 2.70 and 3 at 3.36 Å)", "O2": "1 As at 1.70 Å, 1 Sc at 2.10 Å (As–O–Sc 165°) and 3 Rb (2 at 2.94 and 1 at 3.27 Å)"}, "shortest_distances_of_other_pairs_Å": {"Rb–Sc": 3.79, "Rb–Rb": 3.96}, "lowest_mixture_of_other_formulas": [{"formula": "Rb4As2O7", "space_group": "P1", "share_of_atoms": 0.619, "formation_energy_eV_per_atom": -1.809, "structure_is_by_analogy": true}, {"formula": "RbScAs2O7", "space_group": "P2_1/c", "share_of_atoms": 0.262, "formation_energy_eV_per_atom": -2.143, "structure_is_from": "the Materials Project"}, {"formula": "Sc2O3", "space_group": "Ia-3", "share_of_atoms": 0.119, "formation_energy_eV_per_atom": -3.857, "structure_is_from": "the Materials Project"}], "energy_above_that_mixture_meV_per_atom": -29}, "structure": {"cell": {"a": 5.751, "c": 7.98}, "sites": [["Rb", "1a", 0, 0, 0], ["Rb", "2d", "1/3", "2/3", 0.2704], ["Sc", "1b", 0, 0, 0.5], ["As", "2d", "1/3", "2/3", 0.7246], ["O", "2d", "1/3", "2/3", 0.9319], ["O", "6i", 0.1728, 0.8272, 0.6518]], "relaxed_in": "r²SCAN", "before_relaxation": {"source": "a calculated one from the Alexandria database", "space_group": "P-3m1", "cell": {"a": 5.829, "c": 8.163}, "sites": [["Rb", "1a", 0, 0, 0], ["Rb", "2d", "1/3", "2/3", 0.2649], ["Sc", "1b", 0, 0, 0.5], ["As", "2d", "1/3", "2/3", 0.7221], ["O", "2d", "1/3", "2/3", 0.9288], ["O", "6i", 0.1715, 0.8285, 0.6511]]}}, "notes_on_the_results": {"notes": ["Through its 6 O, Sc shares corners with 6 As. Through its 4 O, As shares corners with 3 Sc. That count leaves out Rb.", "The relaxed crystal is itself among the listed phases, one built by analogy with a form of Rb₃ScV₂O₈.", "No moments survive from a start with parallel spins.", "The band gap is indirect, from K to Γ. The least direct gap lies at a point near k = (0.03, 0, 0.16). Here k is in the reciprocal axes of the conventional cell."]}, "run_times": {"relaxation_and_ground_state": ["The learned potential PET-MAD, first guess at the structure, which DFT may not use (14 atoms): 9 s on 4 vCPUs (Intel Xeon).", "r²SCAN single point, 2 runs (14 atoms): 14 s (48 k-points, spin-polarised) and 20 s (240 k-points) on 4 vCPUs (Intel Xeon).", "r²SCAN relaxation (14 atoms, 48 k-points, 5 steps): 7 s on 4 vCPUs (AMD EPYC).", "r²SCAN single point with band energies, 4 runs (14 atoms, 48 k-points): from 4 s to 10 s (both of those: bands at 6 k-points) on 4 vCPUs, summing to 30 s.", "Together these used 5.3 vCPU-minutes."]}}